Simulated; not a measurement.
{"material": "amorphous Ta₂Ti₂O₉ on GaSb", "family": "amorphous insulators on silicon, germanium and other cubic channels", "design": {"channel": "GaSb", "host": "Ta", "guest": "Ti", "share": 0.5, "nitrogen": 0}, "what": "band alignment of amorphous Ta₂Ti₂O₉ and GaSb(001), as the mean of 10 stacks", "method": "A stack is periodic, with two abrupt interfaces on GaSb(001), and has no native oxide, interlayer, hydrogen or fixed charge. Both of the channel's faces end in Ga. The insulator has just enough extra anions to take the electrons of the faces' cut bonds. The insulator was melted and quenched between the faces by the learned potential PET-MAD, with every mass set to 25 u, under restraints that keep the channel whole, its back bonds free of anions, the anions apart and the film unpolarised. Then r²SCAN relaxed it for up to about eight steps at one k-point, with the channel's inner planes held, and lined up the two sides by the potentials at their atoms. The insulator's edges are medians over 6 cells of the glass alone, which PET-MAD quenched and r²SCAN relaxed. They are from PBE0 with 1/ε∞ of exact exchange, in one snapshot of PET-MAD's zero-point and 300 K vibrations. The channel's edges are HSE06's at r²SCAN's lattice, with the valence edge raised as spin–orbit coupling raises r²SCAN's. The code is our DFT code, but for the channel's lattice and spin–orbit shift and the glass's ε∞, which are VASP's. The optical permittivity is from r²SCAN in VASP.", "check_against_measurements": {"summary": "This method failed its check, against internal photoemission from one group on 12 channels and photoemission from seven groups on silicon. Between channels, a change in the insulator's conduction edge over the channel's valence edge was 0.68 eV off (root mean square), where 0.5 was allowed and predicting no change gives 0.70. A change of insulator was 0.69 eV off for electrons, against 0.64, and 0.87 for holes, against 0.92. Without silica, both were about twice as far off as predicting no change. Against internal photoemission, the conduction edges of insulators other than silica lay 0.5 eV too low on silicon, on average, and 0.5 eV too high on germanium. Barriers for holes were 0.7 eV too high on average, and Al₂O₃'s and HfO₂'s on silicon 0.9 to 2.3 eV too high. Nine of the alloy channels weren't compared, SiGe among them. The channel's gap, which the barrier for electrons subtracts, is unchecked, as are the density, the permittivity and the bonds.", "properties": {}}, "caveats": ["The potential feels no long-range field, and it sets where the ions near the interface end up, and so the interface's dipole. Melting eight pairs again in r²SCAN moved their mean barriers by up to 0.7 eV, and the standard errors leave that out.", "A stack has a gap if r²SCAN gives it over 0.3 eV at its one k-point. The others are averaged in, and the mean is unsound if they are the majority.", "By our own rule, a cell is partly crystallised if its cations' strongest Bragg peak is over half a perfect crystal's. Glassy ones have 0.15 to 0.4 of it, and some lie between.", "The hybrid's gaps of these glasses can miss those of real films by about 2 eV either way. Silica's is 9.9 eV against a measured 8.9 (Afanas'ev and Stesmans, 2000)."], "percent_of_stacks_with_a_gap": 100.0, "channel_gap_ev": 0.516, "values": {"electron_barrier_ev": 1.053, "hole_barrier_ev": 3.582, "insulator_gap_ev": 5.151, "density_g_cm3": 5.246, "optical_permittivity": 4.205}, "standard_errors_of_sampling": {"electron_barrier_ev": 0.125, "hole_barrier_ev": 0.13, "insulator_gap_ev": 0.103, "density_g_cm3": 0.046, "optical_permittivity": 0.071}, "standard_deviation_between_stacks_ev": 0.36, "with_the_glass_edges_from": {"r2scan": {"electron_barrier_ev": 0.268, "hole_barrier_ev": 2.791}, "hse06": {"electron_barrier_ev": 0.788, "hole_barrier_ev": 3.458}, "dielectric_dependent_pbe0_at_rest": {"electron_barrier_ev": 1.1, "hole_barrier_ev": 3.761}}, "partly_crystallised_but_counted_with_the_rest": {"stacks": "0 of 10", "cells_of_the_glass": "0 of 6"}, "definitions": "The barrier for holes is the channel's valence edge less the insulator's, and that for electrons is the insulator's conduction edge less the channel's. By our own rule, the glass's valence edge passes over one filled level for every 20 anions, which in oxides usually puts it 0.2 to 0.7 eV under the highest, and with nitrogen can put it further. Its conduction edge passes over up to as many empty levels that are spread over fewer than ten atoms.", "run_times": ["r²SCAN and HSE06 on the channel's crystal in our DFT code (8 atoms): 64 s on 16 vCPUs (AMD EPYC).", "melt, quench and vibrations of the glass with PET-MAD, 6 runs (104 atoms): 1,567 to 2,513 s each on 4 vCPUs (AMD EPYC).", "r²SCAN relaxation of the glass in our DFT code, 6 runs (104 atoms): 155 to 322 s each on 16 vCPUs (AMD EPYC, Intel Xeon).", "levels of the glass in our DFT code, once with HSE06 and twice with dielectric-dependent PBE0, 6 runs (104 atoms): 269 to 443 s each on 16 vCPUs (AMD EPYC, Intel Xeon).", "melt and quench of the insulator on the channel with PET-MAD, 10 runs (256 atoms): 718 to 1,366 s each on 16 vCPUs (AMD EPYC, Intel Xeon).", "r²SCAN relaxation of the stack in our DFT code, 10 runs (256 atoms): 258 to 1,908 s each on 16 vCPUs (AMD EPYC, Intel Xeon)."]}